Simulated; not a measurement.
{"material": "Fm-3m ErAs(100) on P6/mmm SrPd₅(10-10)", "family": "joints between two conductors", "design": {"substrate": "SrPd5", "film": "ErAs", "fit": 1}, "method": "One abrupt interface between two stoichiometric slabs in vacuum, at 0 K, with the film strained to the substrate. Indices are on the axes of each space group's standard setting. Each crystal was relaxed beforehand in r²SCAN+rVV10 in VASP. The learned potential PET-MAD ranked its faces and endings, and with D3 chose the arrangement, and but for magnetic metals and some other magnets set the film's thinning and inner displacements and each slab's far face, which DFT holds as they are. r²SCAN+rVV10 in our DFT code (PAW, 480 eV, dipole correction) relaxed up to 6 Å on each side of the interface, and the same atoms of each slab alone, for up to three pairs of endings. The values are those of the pair with the highest work of separation less the cost of its two cuts, which is the potential's less what the bare slabs gain in DFT.", "check_against_measurements": {"summary": "The works were compared with published values for 30 pairs. The 6 pairs of solid elements, whose values rest on estimated surface energies, were 0.27 J/m² off (root mean square), but the 24 of a metal on a carbide, nitride or boride, mostly measured as liquid drops and then raised by 28% (the median by which the solid metals' calculated surface energies exceed their liquids' measured surface tensions), were 1.3 J/m² too high on average, and their differences hardly beat predicting none (1.15 against 1.26 J/m²). The work functions of 41 faces, nearly all of elements, were 0.31 eV off, and 0.11 eV too low on average. Works between other compounds, and the distance, are unchecked. About a fifth of the library was added after this comparison: most of its magnets, ordered alloys and semimetals, every crystal of over 24 atoms, and those with Pr, Nd or a noble gas.", "properties": {"work of separation": {"bar": "missed, with an error in a change of 1.18 J/m², against a bar of 0.45 and 1.44 for predicting no change", "least_change_taken_as_resolved": "1.45 J/m²"}, "contact potential": {"bar": "missed, with an error in a change of 0.41 eV, against a bar of 0.30 and 0.82 for predicting no change", "least_change_taken_as_resolved": "0.45 eV"}}}, "known_limit": "Where our DFT code holds a lanthanide's 4f shell in the core, it uses pslibrary's PAW files with an added f projector. That projector was set by agreement with VASP, so a repeat in VASP isn't wholly independent.", "warnings": ["The 4f electrons of Er are held in the core, as for a trivalent atom, by pslibrary's PAW files with an added f projector that was set by agreement with VASP.", "Nothing tests how far the two crystals would react in time, or whether this interface could be grown. Other faces, endings or oxygen contents can give very different values."], "caution": "Some of these results are doubtful; see the notes after them.", "substrate": {"formula": "SrPd5", "space_group": "P6/mmm", "lattice_lengths_A": [5.387, 5.387, 4.39], "face": "(10-10)", "cells_in_the_ending": 1, "outer_planes_before_relaxing": "Pd, Pd₂ at 0.8 Å, Pd at 1.6 Å", "on_the_relaxed_bare_face": "each element's outermost atom lies at a depth of 0.0 Å for Pd and 2.9 Å for Sr", "bare_work_function_eV": 5.33}, "film": {"formula": "ErAs", "space_group": "Fm-3m", "lattice_lengths_A": [5.739, 5.739, 5.739], "face": "(100)", "cells_in_the_ending": 1, "outer_planes_before_relaxing": "ErAs, ErAs at 2.9 Å", "on_the_relaxed_bare_face": "each element's outermost atom lies at a depth of 0.0 Å for As and 0.2 Å for Er", "note": "The lattice lengths are the unstrained crystal's, and the bare levels the strained film's.", "bare_work_function_eV": 4.06}, "fit": "9 cells of ErAs(100) on 6 of SrPd₅(10-10), with [01-3] along [0001], in 141.9 Å² and 198 atoms; the film is strained by +0.8% and −5.0% in the plane and +0.8% along its normal", "values": {"work_of_separation_J_per_m2": 2.24, "shortest_distance_across_A": 2.37, "contact_potential_eV": -1.27}, "standard_errors": {}, "definitions": {"work_of_separation_J_per_m2": "The energy to part the interface into two relaxed slabs, with the film still strained.", "shortest_distance_across_A": "The shortest distance between an atom of the substrate and one of the film.", "contact_potential_eV": "The film's work function less the substrate's, on the bare faces that join."}, "search": ["the learned potential PET-MAD, with D3's dispersion, relaxed 32 placings of 2 pairs of endings, and has a work of separation of 2.34 J/m² for this one", "SrPd₅ ends, before relaxing and in one cell of its face, in Pd, Pd₂ at 0.8 Å, Pd at 1.6 Å", "ErAs ends, before relaxing and in one cell of its face, in ErAs, ErAs at 2.9 Å", "the potential has no spin, and was given Y in place of Er"], "other_endings": ["in the same DFT with SrPd₅ ending in SrPd, Pd at 1.6 Å, Pd₂ at 2.3 Å, which ranks 0.73 J/m² behind: contact potential +1.03 eV and work of separation 1.50 J/m², with a bare work function of 3.03 eV for SrPd₅ and As–Pd nearest across (its joined cell's furthest atom, of Pd, moved 0.43 Å)"], "bonding": "shortest distance across 2.37 Å (As–Pd, the film's atom first); contacts within 1.17 times their covalent radii and 0.7 Å of both atoms' shortest: As–Pd 9.9 per nm² at 2.37–2.65 Å, Er–Pd 17.6 per nm² at 2.60–3.47 Å", "structure": {"cell_A": [[-8.781, 0.0, 0.0], [-4.39, -16.162, 0.0], [0.0, 0.0, 40.32]], "symbols": "Sr Pd Pd Pd Pd Pd Sr Pd Pd Pd Pd Pd Sr Pd Pd Pd Pd Pd Sr Pd Pd Pd Pd Pd Sr Pd Pd Pd Pd Pd Sr Pd Pd Pd Pd Pd Sr Pd Pd Pd Pd Pd Sr Pd Pd Pd Pd Pd Sr Pd Pd Pd Pd Pd Sr Pd Pd Pd Pd Pd Sr Pd Pd Pd Pd Pd Sr Pd Pd Pd Pd Pd Sr Pd Pd Pd Pd Pd Sr Pd Pd Pd Pd Pd Sr Pd Pd Pd Pd Pd Sr Pd Pd Pd Pd Pd Sr Pd Pd Pd Pd Pd Sr Pd Pd Pd Pd Pd Er As Er As Er As Er As Er As Er As Er As Er As Er As Er As Er As Er As Er As Er As Er As Er As Er As Er As Er As Er As Er As Er As Er As Er As Er As Er As Er As Er As Er As Er As Er As Er As Er As Er As Er As Er As Er As Er As Er As Er As Er As Er As Er As Er As Er As", "substrate_atoms": 108, "positions_from_the_learned_potential_A": [[-8.78, -8.08, 7.29], [-6.59, -5.39, 7.14], [-8.78, -10.78, 8.69], [-6.58, -9.43, 9.47], [-6.58, -6.74, 9.47], [-8.78, -8.08, 10.28], [-8.78, -5.39, 11.8], [-6.59, -8.08, 11.8], [-8.78, -8.08, 13.34], [-6.59, -6.73, 14.12], [-6.59, -9.43, 14.12], [-8.77, -5.39, 14.88], [-8.79, -8.07, 16.44], [-6.59, -5.39, 16.44], [-8.86, -10.86, 17.89], [-6.85, -9.44, 18.74], [-6.33, -6.74, 18.73], [-8.67, -7.59, 19.55], [-8.78, -2.69, 7.29], [-6.59, -0.0, 7.14], [-8.78, -5.39, 8.69], [-6.58, -4.04, 9.47], [-6.58, -1.35, 9.47], [-8.78, -2.69, 10.28], [-13.17, -16.16, 11.8], [-6.59, -2.7, 11.8], [-8.78, -2.69, 13.34], [-6.59, -1.35, 14.12], [-6.59, -4.04, 14.12], [-4.39, -16.16, 14.96], [-8.72, -2.69, 16.34], [-10.9, -16.09, 16.52], [-8.71, -5.33, 18.05], [-6.49, -4.04, 18.78], [-6.59, -1.38, 18.83], [-8.74, -2.78, 19.38], [-4.39, -8.08, 7.29], [-2.2, -5.39, 7.14], [-4.39, -10.78, 8.69], [-10.98, -9.43, 9.47], [-2.19, -6.74, 9.47], [-4.39, -8.08, 10.28], [-4.39, -5.39, 11.8], [-2.2, -8.08, 11.8], [-4.39, -8.08, 13.34], [-2.2, -6.73, 14.12], [-10.98, -9.43, 14.12], [-4.38, -5.38, 14.94], [-4.37, -8.08, 16.45], [-2.12, -5.55, 16.44], [-4.46, -10.83, 18.04], [-10.89, -9.53, 18.99], [-2.28, -6.63, 18.98], [-4.5, -8.58, 19.54], [-4.39, -2.69, 7.29], [-2.2, -0.0, 7.14], [-4.39, -5.39, 8.69], [-2.19, -4.04, 9.47], [-2.19, -1.35, 9.47], [-4.39, -2.69, 10.28], [-8.78, -16.16, 11.8], [-2.2, -2.7, 11.8], [-4.39, -2.69, 13.34], [-2.2, -1.35, 14.12], [-2.2, -4.04, 14.12], [-4.39, -0.0, 14.85], [-4.41, -2.61, 16.38], [-2.27, -0.08, 16.52], [-4.31, -5.3, 17.9], [-2.12, -3.93, 18.5], [-2.14, -1.25, 19.03], [-4.28, -2.79, 19.4], [-8.78, -13.47, 7.29], [-6.59, -10.78, 7.14], [-4.39, -0.0, 8.69], [-6.58, -14.82, 9.47], [-6.58, -12.12, 9.47], [-8.78, -13.47, 10.28], [-8.78, -10.77, 11.8], [-6.59, -13.47, 11.8], [-8.78, -13.47, 13.34], [-6.59, -12.12, 14.12], [-6.59, -14.82, 14.12], [-8.8, -10.78, 14.94], [-8.77, -13.55, 16.37], [-6.59, -10.76, 16.44], [-8.78, -16.15, 18.31], [-6.58, -14.78, 18.83], [-6.69, -12.12, 18.76], [-8.89, -13.38, 19.4], [-4.39, -13.47, 7.29], [-10.98, -10.78, 7.14], [-8.78, -0.0, 8.69], [-10.98, -14.82, 9.47], [-10.97, -12.12, 9.47], [-4.39, -13.47, 10.28], [-4.39, -10.77, 11.8], [-10.98, -13.47, 11.8], [-4.39, -13.47, 13.34], [-10.98, -12.12, 14.12], [-10.98, -14.82, 14.12], [-4.4, -10.77, 14.88], [-4.44, -13.47, 16.34], [-11.05, -10.62, 16.44], [-8.78, -0.0, 17.97], [-11.03, -14.91, 19.04], [-11.05, -12.23, 18.51], [-4.43, -13.36, 19.38], [-5.36, -1.81, 33.01], [-8.04, -2.71, 33.18], [-8.04, -2.71, 30.2], [-5.36, -1.81, 30.17], [-5.36, -1.82, 27.27], [-8.04, -2.72, 27.27], [-8.06, -2.71, 24.4], [-5.36, -1.78, 24.42], [-5.43, -1.71, 21.57], [-8.06, -2.65, 21.66], [-7.31, -5.4, 33.01], [-9.99, -6.3, 33.18], [-9.99, -6.3, 30.2], [-7.31, -5.4, 30.17], [-7.31, -5.41, 27.27], [-9.99, -6.31, 27.27], [-9.97, -6.32, 24.31], [-7.31, -5.42, 24.29], [-7.34, -5.32, 21.23], [-9.97, -6.38, 21.4], [-1.95, -3.61, 33.01], [-4.63, -4.51, 33.18], [-4.62, -4.51, 30.2], [-1.94, -3.61, 30.17], [-1.94, -3.61, 27.27], [-4.62, -4.51, 27.27], [-4.65, -4.47, 24.32], [-1.95, -3.64, 24.35], [-1.96, -3.66, 21.39], [-4.68, -4.4, 21.39], [-9.26, -9.0, 33.01], [-3.16, -9.89, 33.18], [-3.16, -9.89, 30.2], [-9.26, -9.0, 30.17], [-9.26, -9.0, 27.27], [-3.16, -9.9, 27.27], [-3.18, -9.88, 24.31], [-9.25, -9.02, 24.39], [-9.29, -9.17, 21.55], [-3.19, -9.81, 21.39], [-3.9, -7.2, 33.01], [-6.58, -8.1, 33.18], [-6.58, -8.1, 30.2], [-3.9, -7.2, 30.17], [-3.89, -7.21, 27.27], [-6.58, -8.1, 27.27], [-6.58, -8.1, 24.3], [-3.91, -7.18, 24.39], [-3.87, -7.02, 21.56], [-6.58, -8.09, 21.07], [-11.21, -12.59, 33.01], [-5.12, -13.48, 33.18], [-5.11, -13.49, 30.2], [-11.21, -12.59, 30.17], [-11.21, -12.59, 27.27], [-5.11, -13.49, 27.27], [-5.1, -13.49, 24.4], [-11.21, -12.56, 24.36], [-11.2, -12.54, 21.4], [-5.11, -13.55, 21.66], [-5.85, -10.79, 33.01], [-8.53, -11.69, 33.18], [-8.53, -11.69, 30.2], [-5.85, -10.79, 30.17], [-5.84, -10.8, 27.27], [-8.53, -11.69, 27.27], [-8.51, -11.73, 24.31], [-5.85, -10.78, 24.28], [-5.82, -10.87, 21.22], [-8.48, -11.79, 21.39], [-8.78, -0.02, 33.01], [-2.68, -0.91, 33.18], [-2.67, -0.92, 30.2], [-8.77, -0.02, 30.17], [-8.77, -0.02, 27.27], [-2.67, -0.92, 27.27], [-2.64, -0.94, 24.34], [-8.78, -0.02, 24.37], [-8.78, -0.02, 20.94], [-2.66, -0.99, 21.47], [-7.8, -14.38, 33.01], [-10.48, -15.28, 33.18], [-10.48, -15.28, 30.2], [-7.8, -14.38, 30.17], [-7.79, -14.39, 27.27], [-10.48, -15.29, 27.27], [-10.52, -15.26, 24.34], [-7.8, -14.41, 24.41], [-7.75, -14.5, 21.57], [-10.51, -15.21, 21.47]], "relaxed_positions_A": [[-8.78, -8.08, 7.29], [-6.59, -5.39, 7.14], [-8.78, -10.78, 8.69], [-6.58, -9.43, 9.47], [-6.58, -6.74, 9.47], [-8.78, -8.08, 10.28], [-8.78, -5.39, 11.8], [-6.59, -8.08, 11.8], [-8.78, -8.08, 13.34], [-6.59, -6.73, 14.12], [-6.59, -9.43, 14.12], [-8.78, -5.39, 14.85], [-8.78, -8.07, 16.48], [-6.6, -5.39, 16.45], [-8.85, -10.9, 17.87], [-6.88, -9.43, 18.79], [-6.29, -6.74, 18.79], [-8.68, -7.55, 19.61], [-8.78, -2.69, 7.29], [-6.59, -0.0, 7.14], [-8.78, -5.39, 8.69], [-6.58, -4.04, 9.47], [-6.58, -1.35, 9.47], [-8.78, -2.69, 10.28], [-13.17, -16.16, 11.8], [-6.59, -2.7, 11.8], [-8.78, -2.69, 13.34], [-6.59, -1.35, 14.12], [-6.59, -4.04, 14.12], [-4.39, -16.16, 14.98], [-8.72, -2.7, 16.35], [-10.9, -16.11, 16.54], [-8.7, -5.33, 18.07], [-6.48, -4.07, 18.85], [-6.6, -1.4, 18.91], [-8.77, -2.8, 19.35], [-4.39, -8.08, 7.29], [-2.2, -5.39, 7.14], [-4.39, -10.78, 8.69], [-10.98, -9.43, 9.47], [-2.19, -6.74, 9.47], [-4.39, -8.08, 10.28], [-4.39, -5.39, 11.8], [-2.2, -8.08, 11.8], [-4.39, -8.08, 13.34], [-2.2, -6.73, 14.12], [-10.98, -9.43, 14.12], [-4.38, -5.37, 14.96], [-4.39, -8.09, 16.48], [-2.11, -5.57, 16.46], [-4.46, -10.84, 18.06], [-10.85, -9.53, 19.02], [-2.32, -6.64, 19.03], [-4.49, -8.63, 19.61], [-4.39, -2.69, 7.29], [-2.2, -0.0, 7.14], [-4.39, -5.39, 8.69], [-2.19, -4.04, 9.47], [-2.19, -1.35, 9.47], [-4.39, -2.69, 10.28], [-8.78, -16.16, 11.8], [-2.2, -2.7, 11.8], [-4.39, -2.69, 13.34], [-2.2, -1.35, 14.12], [-2.2, -4.04, 14.12], [-4.39, -0.0, 14.84], [-4.4, -2.6, 16.39], [-2.27, -0.05, 16.54], [-4.32, -5.26, 17.88], [-2.14, -3.95, 18.52], [-2.13, -1.25, 19.03], [-4.27, -2.76, 19.42], [-8.78, -13.47, 7.29], [-6.59, -10.78, 7.14], [-4.39, -0.0, 8.69], [-6.58, -14.82, 9.47], [-6.58, -12.12, 9.47], [-8.78, -13.47, 10.28], [-8.78, -10.77, 11.8], [-6.59, -13.47, 11.8], [-8.78, -13.47, 13.34], [-6.59, -12.12, 14.12], [-6.59, -14.82, 14.12], [-8.79, -10.79, 14.95], [-8.77, -13.56, 16.39], [-6.57, -10.77, 16.45], [-8.78, -16.16, 18.33], [-6.56, -14.77, 18.91], [-6.7, -12.1, 18.83], [-8.9, -13.42, 19.42], [-4.39, -13.47, 7.29], [-10.98, -10.78, 7.14], [-8.78, -0.0, 8.69], [-10.98, -14.82, 9.47], [-10.97, -12.12, 9.47], [-4.39, -13.47, 10.28], [-4.39, -10.77, 11.8], [-10.98, -13.47, 11.8], [-4.39, -13.47, 13.34], [-10.98, -12.12, 14.12], [-10.98, -14.82, 14.12], [-4.4, -10.77, 14.85], [-4.45, -13.47, 16.36], [-11.06, -10.59, 16.46], [-8.78, -0.01, 18.0], [-11.05, -14.91, 19.03], [-11.03, -12.21, 18.52], [-4.4, -13.34, 19.35], [-5.37, -1.81, 32.92], [-8.05, -2.7, 33.08], [-8.05, -2.71, 30.1], [-5.37, -1.81, 30.07], [-5.36, -1.81, 27.17], [-8.05, -2.71, 27.17], [-8.05, -2.7, 24.34], [-5.36, -1.78, 24.36], [-5.41, -1.71, 21.58], [-8.01, -2.66, 21.59], [-7.32, -5.4, 32.92], [-10.0, -6.3, 33.08], [-10.0, -6.3, 30.1], [-7.32, -5.4, 30.07], [-7.31, -5.4, 27.17], [-10.0, -6.3, 27.17], [-9.97, -6.31, 24.29], [-7.31, -5.41, 24.24], [-7.31, -5.31, 21.24], [-9.97, -6.35, 21.4], [-1.95, -3.6, 32.92], [-4.64, -4.5, 33.08], [-4.63, -4.5, 30.1], [-1.95, -3.6, 30.07], [-1.95, -3.61, 27.17], [-4.63, -4.51, 27.17], [-4.64, -4.47, 24.29], [-1.94, -3.63, 24.29], [-1.94, -3.63, 21.38], [-4.65, -4.41, 21.35], [-9.27, -8.99, 32.92], [-3.17, -9.89, 33.08], [-3.17, -9.89, 30.1], [-9.27, -8.99, 30.07], [-9.27, -8.99, 27.17], [-3.17, -9.89, 27.17], [-3.19, -9.88, 24.29], [-9.25, -9.02, 24.32], [-9.31, -9.18, 21.53], [-3.2, -9.84, 21.39], [-3.9, -7.19, 32.92], [-6.59, -8.09, 33.08], [-6.58, -8.09, 30.1], [-3.9, -7.19, 30.07], [-3.9, -7.2, 27.17], [-6.58, -8.1, 27.17], [-6.58, -8.1, 24.29], [-3.91, -7.17, 24.32], [-3.86, -7.01, 21.54], [-6.58, -8.09, 21.03], [-11.22, -12.58, 32.92], [-5.12, -13.48, 33.08], [-5.12, -13.48, 30.1], [-11.22, -12.58, 30.07], [-11.22, -12.59, 27.17], [-5.12, -13.48, 27.17], [-5.11, -13.49, 24.34], [-11.22, -12.56, 24.29], [-11.23, -12.56, 21.39], [-5.16, -13.54, 21.59], [-5.86, -10.78, 32.92], [-8.54, -11.68, 33.08], [-8.54, -11.68, 30.1], [-5.85, -10.79, 30.07], [-5.85, -10.79, 27.17], [-8.53, -11.69, 27.17], [-8.52, -11.72, 24.29], [-5.86, -10.78, 24.24], [-5.85, -10.88, 21.24], [-8.52, -11.78, 21.35], [-8.78, -0.01, 32.92], [-2.68, -0.91, 33.08], [-2.68, -0.91, 30.1], [-8.78, -0.01, 30.07], [-8.78, -0.02, 27.17], [-2.68, -0.91, 27.17], [-2.65, -0.94, 24.31], [-8.78, -0.02, 24.27], [-8.78, -0.02, 21.05], [-2.68, -0.98, 21.42], [-7.81, -14.38, 32.92], [-10.49, -15.27, 33.08], [-10.49, -15.28, 30.1], [-7.81, -14.38, 30.07], [-7.8, -14.38, 27.17], [-10.49, -15.28, 27.17], [-10.52, -15.26, 24.31], [-7.8, -14.41, 24.36], [-7.77, -14.49, 21.57], [-10.5, -15.22, 21.42]], "largest_force_eV_per_A": 0.022}, "notes_on_the_results": {"warnings": ["ErAs has few states at its Fermi level, which its faces, strain or doping can therefore move, and it's calculated without spin–orbit coupling."]}, "run_times": ["structure search with the learned potential PET-MAD and D3 (198 atoms): 345 s on 16 vCPUs (AMD EPYC).", "r²SCAN+rVV10 relaxation of a slab in our DFT code, 5 runs (90 to 198 atoms): 99 to 1,381 s each on 16 vCPUs (AMD EPYC).", "r²SCAN+rVV10 single point of a slab in our DFT code, 2 runs (198 atoms): 835 to 1,141 s each on 60 vCPUs (AMD EPYC, Intel Xeon).", "r²SCAN+rVV10 single point of a slab in our DFT code, 3 runs (90 to 108 atoms): 109 to 119 s each on 16 vCPUs (AMD EPYC)."]}